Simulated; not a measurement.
{"formula": "Ca2Ag3Cl8", "space_group": "C2/m", "property": "refractive index and optical absorption", "method": {"name": "r²SCAN+rVV10 by independent particles, moved to HSE06's gap, without excitons, local fields, phonons or spin–orbit coupling", "program": "dft", "known_error": "We have no test on magnets, and in our tests on 54 other crystals with direct gaps over 1.2 eV, it missed the refractive index measured below the gap by 3% on average."}, "notes": ["The onsets share the error of HSE06's gap. We have no test on such magnets, and in our tests on 44 magnetic insulators of 3d metals HSE06 missed the measured gap by 0.7 eV on average.", "The remaining notes are on the crystal's structure and ground state.", "r²SCAN+rVV10 can choose the wrong magnetic order, or give one to a crystal that really has none."], "caution": "Some of these results are doubtful; see the notes after them.", "values": {"refractive_index_at_long_wavelengths": 2.97, "electronic_permittivity": 8.83, "refractive_index_at_589_nm": 1.55, "refractive_index_at_589_nm_by_polarisation": {"along b": 1.26, "at 18° from c": 1.57, "at 14° from a": 1.9}, "birefringence_at_long_wavelengths": 2.266, "birefringence_at_589_nm": 0.642, "abbe_number": null, "onset_of_direct_absorption_at_1_per_μm_eV": 0.65, "onset_above_band_gap_eV": 0.01, "onset_of_direct_absorption_at_10_per_μm_eV": 0.65, "direct_absorption_at_589_nm_per_μm": 9.9, "efficiency_of_an_ideal_solar_cell_0.5_μm_thick_by_direct_absorption_percent": 18.5}, "structure": {"cell": {"a": 12.774, "b": 7.885, "c": 6.508, "beta": 94.02}, "sites": [["Ag", "2a", 0, 0, 0], ["Ag", "4h", 0, 0.2468, 0.5], ["Ca", "4i", 0.2667, 0, -0.0003], ["Cl", "4i", 0.1145, 0, 0.6598], ["Cl", "4i", 0.3937, 0, 0.3478], ["Cl", "8j", 0.1381, 0.2342, 0.1644]], "relaxed_in": "r²SCAN+rVV10", "starting_structure": "a calculated one from the Alexandria database"}, "ground_state": {"method": "r²SCAN+rVV10", "program": "dft", "energy_above_hull_meV_per_atom": 61, "magnetic_order": "antiferromagnetic"}, "notes_on_the_results": {"notes": ["Every transition is moved up by 0.45 eV, which makes the least direct gap 0.65 eV, as in HSE06. That is also its band gap.", "The transition across r²SCAN+rVV10's least direct gap is weak: its Kane energy 2|p|²/m is 0.04 eV, as a mean over polarisations. That is summed over the 2 transitions within about 0.03 eV of the lowest. No transition at that point up to 3.0 eV higher has a mean Kane energy of 1 eV. But absorption is strong just above that gap, so the transition across the least direct gap doesn't describe the edge.", "The polarisations' onsets lie close together: their spread, from where one reaches 1 per μm to where all do, is 0.02 eV.", "Up to 8 eV, the mean ε₂, smoothed by 0.1 eV, has peaks of 18 at 0.7 eV, 1.3 at 2.0 eV and 1.3 at 2.8 eV.", "Light of 589 nm lies above the direct gap, so the index there is the real part of a complex one, which we haven't tested and which can change fast with the wavelength. The mean index doesn't rise from 656 nm to 486, where it is 1.92 and 1.83, so it has no Abbe number.", "Sunlight (AM1.5G) offers 61.1 mA/cm² above the band gap of 0.65 eV, of which a film 500 nm thick on a mirror, with no reflection at its front, absorbs 54.4. With only the radiative loss of a perfect absorber with that gap, a film's efficiency would be 18.5%. That is as uncertain as the absorption near the edge.", "The shift exceeds the gap that it corrects, so the strength of the absorption near the edge is uncertain. Where that absorption is strong, the index is uncertain too, even at long wavelengths. In a magnet one shift for all transitions is crude, and those within an ion's own shell, which colour many such crystals, are missing.", "The remaining notes are on the crystal's structure and ground state.", "In r²SCAN+rVV10, a gap as narrow as this crystal's is often half the real one, or less."]}, "run_times": {"this_property": ["HSE06 single point with band energies, 2 runs (26 atoms, 12 k-points, spin-polarised): 2.4 min (bands at 7 k-points) and 3.3 min (bands at 12 k-points) on 32 vCPUs (Intel Xeon).", "PBEsol+U single point (26 atoms, 4 k-points, spin-polarised): 27 s on 4 vCPUs (Intel Xeon).", "HSE06 single point (26 atoms, 12 k-points, spin-polarised): 87 s on 32 vCPUs (Intel Xeon).", "r²SCAN+rVV10 single point with independent-particle optics (26 atoms, 192 k-points, 272 bands, k·p interpolation between the k-points, spin-polarised): 10 min on 16 vCPUs (Intel Xeon).", "r²SCAN+rVV10 single point with independent-particle optics (26 atoms, 192 k-points, 1 k-point for the optics, 53 empty bands, spin-polarised): 4.8 min on 16 vCPUs (Intel Xeon).", "Together these used 7.8 vCPU-hours."]}}